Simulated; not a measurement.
{"material": "amorphous Co₆₃Cr₂₀Zr₁₇", "nominal_atomic_percent": {"Co": 63.0, "Cr": 20.0, "Zr": 17.0}, "how_its_cells_were_made": "The learned potential PET-OMat-S 1.0 cooled 4 melts of about 100 atoms (starting temperature 1700 to 1900 K) at 13 to 15 K/ps, with its pressure corrected to DFT's, to 45% of their starting temperature, and then to 300 K in a few ps. VASP, in r²SCAN at one k-point, with collinear spin from a ferromagnetic start, then relaxed each glass's atoms and volume at 0 K. So fast a quench leaves more disorder than a real glass has, and the composition may really crystallise or unmix.", "cell": "Number 1 of 4. One cell's values scatter about the glass's.", "atoms_in_the_cell": {"Co": 62, "Cr": 20, "Zr": 17}, "structure": {"method": "A learned potential's quench, relaxed in r²SCAN by VASP.", "cubic_cell_side_angstrom": 10.961, "positions_angstrom": {"Co": [[0.45, 8.49, 9.43], [6.04, 3.07, 1.82], [0.28, 8.37, 4.27], [4.97, 5.01, 2.37], [9.17, 3.79, 5.34], [5.99, 9.42, 2.43], [4.46, 7.24, 7.45], [5.19, 5.97, 5.62], [2.42, 8.29, 10.85], [10.24, 9.72, 2.54], [8.03, 10.36, 1.67], [7.16, 6.81, 7.34], [0.89, 3.91, 4.79], [7.17, 4.43, 6.69], [3.49, 1.0, 7.5], [8.67, 0.44, 3.93], [1.21, 6.24, 10.19], [3.93, 10.78, 3.05], [3.75, 6.55, 9.86], [4.07, 0.68, 9.92], [1.27, 0.14, 2.79], [7.66, 1.61, 1.31], [2.38, 7.72, 8.44], [9.18, 5.53, 7.27], [2.03, 2.8, 6.97], [7.0, 8.06, 5.55], [9.66, 3.18, 1.35], [4.2, 2.81, 8.98], [4.42, 2.85, 3.64], [2.36, 4.02, 10.73], [8.78, 2.9, 7.62], [9.37, 5.63, 0.64], [8.28, 2.73, 3.28], [9.05, 0.61, 6.94], [6.65, 3.15, 8.6], [2.28, 9.95, 5.05], [3.81, 6.42, 3.63], [3.51, 10.09, 0.82], [10.7, 2.1, 6.09], [0.41, 2.39, 10.85], [5.34, 5.19, 8.12], [9.96, 0.85, 1.56], [1.01, 2.5, 2.06], [5.85, 9.11, 7.27], [7.62, 5.25, 9.07], [3.12, 4.59, 5.04], [9.46, 9.65, 10.96], [10.6, 5.96, 5.38], [0.15, 4.25, 6.96], [7.05, 6.23, 0.38], [10.91, 2.01, 8.44], [4.78, 0.44, 5.62], [0.34, 6.59, 7.86], [7.05, 8.9, 10.83], [5.99, 2.03, 10.52], [0.6, 4.73, 1.08], [7.36, 2.03, 5.81], [2.7, 6.11, 1.15], [2.06, 1.99, 9.31], [0.97, 9.02, 6.97], [9.55, 6.97, 3.4], [7.33, 10.46, 5.76]], "Cr": [[5.84, 10.8, 0.4], [1.25, 0.42, 7.12], [8.18, 7.85, 1.6], [3.48, 9.56, 7.04], [1.2, 6.08, 3.33], [10.3, 10.29, 8.44], [4.62, 9.18, 9.5], [7.8, 3.73, 10.88], [10.79, 10.64, 5.06], [6.5, 4.1, 4.25], [7.71, 4.98, 2.35], [8.17, 9.06, 3.81], [2.59, 4.2, 2.65], [2.32, 10.15, 8.97], [8.02, 5.95, 5.0], [7.92, 9.53, 8.53], [6.09, 7.27, 9.35], [10.51, 1.98, 3.78], [10.07, 4.7, 3.15], [6.5, 6.85, 3.33]], "Zr": [[2.4, 1.6, 4.65], [4.9, 7.62, 1.08], [0.91, 10.8, 0.2], [2.38, 8.63, 2.79], [6.11, 0.62, 8.01], [2.17, 7.09, 5.76], [10.35, 4.34, 9.5], [4.81, 8.83, 4.72], [9.53, 8.22, 6.39], [3.51, 1.89, 1.2], [0.07, 7.63, 1.14], [8.83, 1.23, 10.03], [4.84, 3.12, 6.37], [9.14, 7.33, 9.6], [2.6, 4.92, 8.18], [5.07, 4.57, 10.74], [6.2, 0.92, 3.49]]}}, "density": {"method": "The volume that VASP's r²SCAN gave after the learned potential's quench.", "known_error": "Against 31 measured amorphous metals it was 3% high on average, and its root-mean-square error in a change was 9%.", "g_per_cm3": 7.87}}